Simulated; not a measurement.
{"formula": "BiMgTiO5", "space_group": "P2_1/c", "property": "plasma frequency and Fermi velocity", "method": {"name": "r²SCAN", "program": "The DFT code and BoltzTraP2 26.3.1", "known_error": "In our tests on 28 metals, its plasma frequencies missed the measured ones by 13% in the median and were mostly too high, most of all in the magnets Fe and FeSn, at 1.7 and 2.6 times the measured."}, "notes": ["BoltzTraP2 interpolated the bands from 1030 irreducible k-points. The sums over the Fermi surface are at 300 K, without spin–orbit coupling. The plasma frequency is Drude's, unscreened. All electrons are taken to have one mean free path λ, which isn't calculated. Correlations that make electrons heavier are left out."], "caution": "The crystal's structure or ground state is in some doubt; see the notes after the results.", "values": {"plasma_frequency_eV": 0.85, "rms_fermi_velocity_1e5_m_per_s": 1.59, "resistivity_times_mean_free_path_1e-16_ohm_m2": 120, "lowest_plasma_frequency_eV": 0.35, "highest_plasma_frequency_eV": 1.12, "resistivity_times_mean_free_path_along_best_axis_1e-16_ohm_m2": 73.3, "resistivity_times_mean_free_path_along_worst_axis_1e-16_ohm_m2": 489}, "structure": {"cell": {"a": 5.288, "b": 10.738, "c": 8.336, "beta": 110.7}, "sites": [["Bi", "4e", 0.0457, 0.1053, 0.1598], ["Mg", "4e", 0.4621, 0.0902, 0.8339], ["Ti", "4e", 0.144, 0.6202, 0.952], ["O", "4e", 0.1555, 0.541, 0.1557], ["O", "4e", 0.182, 0.1986, 0.6724], ["O", "4e", 0.2459, 0.0347, 0.9918], ["O", "4e", 0.3015, 0.7272, 0.5143], ["O", "4e", 0.3129, 0.5468, 0.8188]], "relaxed_in": "r²SCAN", "starting_structure": "a calculated one from the Materials Project"}, "ground_state": {"method": "r²SCAN", "program": "dft", "energy_above_hull_meV_per_atom": 129, "magnetic_order": "none"}, "notes_on_the_results": {"notes": ["The plasma frequency is 1.12 eV along b, 0.90 at 4° from c and 0.35 at 4° from the normal to the bc plane, with a root mean square of 0.85. On their own k-mesh, these sums have 0.15 states per eV and atom at the Fermi level.", "The resistivity times λ is 73.3 × 10⁻¹⁶ Ω m² along b, 107 at 4° from c and 489 at 4° from the normal to the bc plane, with a harmonic mean of 120.", "The remaining notes are on the crystal's structure and ground state.", "Learned potentials relaxed some other structures of this formula and put them higher, and DFT didn't calculate them, so one may still be lower.", "The ground state's Fermi level lies about 0.6 eV above a gap of about 0.8 eV, with 4 electrons between them for every 32 atoms, and about 0.6 eV below a gap of about 2.8 eV, with 4 holes between them for every 32 atoms."]}, "run_times": {"this_property": ["r²SCAN single point with band energies, 8 runs (32 atoms, 108 k-points): from 26 s (bands at 56 k-points) to 2.9 min (bands at 382 k-points) on 16 vCPUs, summing to 12 min.", "BoltzTraP2, band interpolation and Boltzmann transport, 4 runs (32 atoms, 4 bands): from 3 s (56 irreducible k-points) to 9 s (1,030 irreducible k-points) on 4 vCPUs (AMD EPYC), summing to 19 s.", "Together these used 3.2 vCPU-hours."]}}